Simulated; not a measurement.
{"material": "amorphous HfSiO₄", "defect": "Lu in place of Hf", "method": "These results are calculated by density functional theory, in the hybrid HSE06 unless a key names another functional. The film is modelled by 6 periodic cells, with no surface, which were chosen from 8 for a low energy, a wide gap and few dangling bonds. First the learned potential PET-MAD-S 1.6 quenched them from the melt at about 70 K/ps, with springs to keep hot anions from pairing. r²SCAN then aged each by keeping whichever of over 100 local disturbances lowered it, and r²SCAN+rVV10 relaxed it to zero stress. Plain r²SCAN then relaxed its atoms once more. Each site is a random Hf atom of a cell. The film only relaxes about the defect, and isn't melted or annealed with it, so an impurity that was there during growth may be bonded otherwise. Our plane-wave PAW DFT code relaxed each charge at fixed volume and spin, first in r²SCAN (500 eV) from distorted starts and from the neighbouring charges' structures, and then in HSE06 (450 eV) from the best of those, at Γ. Spin–orbit coupling and zero-point motion are left out. Charged cells have Kumagai and Oba's correction, and vertical levels that of Gake et al., both in our own code, with the film's dielectric constants from perturbation theory in r²SCAN, at Γ in one to three of its cells.", "known_error": "In our tests, mostly on vacancies, H and main-group guests in oxides and nitrides, a site's thermodynamic level in HSE06 moved by 0.05 eV in VASP at the same structures (root mean square), by 0.2 in a cell four times as large, and by 0.2 with 60% more starts, which moved a mean of six sites by 0.1. Most hardly moved, and a few by 1 eV or more. Those starts moved HSE06's vertical levels by 0.4 eV, and formation energies in both HSE06 and r²SCAN by 0.2, apart from two sites in Si₃N₄. Where we compared them, HSE06's gaps of such cells lay from about 1.5 eV under measured ones (SiO₂ and AlN) to about 1 over (Nb₂O₅), so whether a level near an edge is in a real film's gap isn't settled.", "check_against_measurements": "In HSE06, eleven vertical levels in amorphous oxides were 0.9 eV from measured absorption, photoemission and detrapping energies (root mean square), which misses our bar of 0.6, though an absorption also has the attraction that these leave out. The error in a change was 1.2 eV, against 2.1 for predicting none. HSE06's thermodynamic levels in two silicate glasses failed against redox potentials in melts: under 80% of pairs were in order, and changes were worse than predicting none. A melt compensates each charge and these cells don't, and the errors follow the defect's charge, by about 1 eV for each unit.", "definitions": "A level is the Fermi level at which two relaxed charges are equal in energy, whatever barrier lies between them. A vertical level keeps the atoms of its first charge, and has no attraction between electron and hole. Each method's edges are its own highest filled and lowest empty levels of the same cell with nothing added. They can be tail states, and they and the film's own traps can lie on the miscoordinated atoms that a fast quench leaves. U is the level at which a charge gains an electron less that at which it loses one. It is given only at sites where every carrier is on or beside the defect, and the spin on the Lu changes in both steps with no bond between anions made or broken, so its mean needn't be the difference of the mean levels. A carrier counts as spread if under about half of it lies in a sphere of 15 atoms' volume. So small a cell can't hold a shallow, hydrogen-like state. A state with no unpaired electron is spin-restricted. Each method has its own state of each charge, which is the lowest that it found, except that one with a spread carrier has to be 0.7 eV lower to count, and one with a carrier trapped elsewhere 0.5 eV. Charges that weren't tried can be lower, as the film itself can trap further carriers. A bond is any contact within 0.45 Å of the covalent radii's sum that no third atom bridges at over 80°. Formation energies have the Fermi level at the method's own valence edge, and exchange atoms with hcp Lu and hcp Hf. They leave out what the glass itself gained, where undoing the defect shows a gain. If the Lu held all the change, its formal valence would be the charge plus 4. An atom's spin or share is that in its Voronoi cell.", "charges_tried": ["0", "−1"], "site": "5 of 6", "place_angstrom": [3.52, 7.93, 1.06], "bonds_of_the_Hf_that_was_there_in_r2scan": "O at 1.91, O at 1.99, O at 2.00, O at 2.05, O at 2.40, O at 2.77 Å", "the_host_cells_atoms_by_number_of_bonds_in_r2scan": {"Hf": {"5": 5, "6": 9, "7": 4}, "O": {"2": 40, "3": 29, "4": 3}, "Si": {"4": 18}}, "structure_before_relaxing_made_from_the_r2scan_host": {"lattice_angstrom": [[11.917, 0.089, -0.048], [0.1, 10.959, -0.023], [-0.044, -0.022, 11.707]], "positions_angstrom": {"Hf1": [8.77, 1.28, 11.3], "Hf2": [5.63, 10.28, 0.23], "Hf3": [7.26, 10.35, 9.0], "Hf4": [11.68, 1.98, 4.82], "Hf5": [3.83, 9.63, 4.35], "Hf6": [6.43, 8.06, 6.2], "Hf7": [4.87, 8.41, 9.19], "Hf8": [7.52, 6.52, 8.94], "Hf9": [10.15, 3.34, 2.2], "Hf10": [7.11, 8.44, 2.9], "Hf11": [7.24, 3.29, 9.19], "Hf12": [11.33, 5.19, 5.19], "Hf13": [0.29, 3.2, 10.49], "Hf14": [1.76, 10.79, 9.39], "Hf15": [8.92, 8.49, 11.28], "Hf16": [0.06, 0.48, 0.44], "Hf17": [10.35, 4.05, 7.98], "O18": [3.36, 3.97, 8.41], "O19": [3.06, 6.53, 9.05], "O20": [10.43, 0.71, 10.25], "O21": [10.52, 1.32, 3.08], "O22": [12.01, 10.23, 8.63], "O23": [5.75, 6.94, 8.07], "O24": [9.33, 9.65, 9.22], "O25": [10.73, 4.71, 10.14], "O26": [1.11, 6.04, 4.98], "O27": [8.04, 8.33, 4.79], "O28": [8.25, 10.84, 2.82], "O29": [1.53, 7.56, 7.08], "O30": [10.36, 8.79, 5.96], "O31": [9.82, 6.41, 4.9], "O32": [5.85, 2.89, 10.71], "O33": [8.52, 4.91, 8.46], "O34": [10.9, 3.3, 6.06], "O35": [6.68, 6.6, 2.67], "O36": [0.69, 7.6, 9.62], "O37": [2.1, 0.93, 7.92], "O38": [6.04, 6.36, 5.38], "O39": [10.88, 8.17, 11.49], "O40": [10.05, 0.55, 7.5], "O41": [5.52, 9.01, 1.8], "O42": [1.62, 1.9, 5.44], "O43": [7.21, 8.32, 9.88], "O44": [6.12, 0.85, 1.35], "O45": [4.07, 4.96, 10.86], "O46": [11.17, 2.48, 0.46], "O47": [8.79, 6.39, 10.75], "O48": [5.72, 9.12, 4.58], "O49": [7.51, 0.25, 7.24], "O50": [1.34, 0.48, 1.91], "O51": [11.59, 3.72, 3.56], "O52": [8.39, 8.41, 1.4], "O53": [8.7, 1.75, 5.4], "O54": [8.72, 2.66, 7.79], "O55": [5.89, 9.38, 7.68], "O56": [8.45, 2.06, 1.49], "O57": [3.17, 10.62, 5.87], "O58": [5.26, 4.59, 3.55], "O59": [1.71, 7.49, 0.34], "O60": [3.64, 10.64, 0.53], "O61": [10.53, 9.63, 3.43], "O62": [11.61, 11.06, 5.31], "O63": [3.98, 2.03, 6.62], "O64": [7.8, 10.4, 11.31], "O65": [11.17, 5.58, 7.12], "O66": [5.84, 3.29, 7.88], "O67": [8.3, 7.44, 7.07], "O68": [1.64, 4.57, 10.28], "O69": [4.63, 8.21, 11.17], "O70": [11.74, 2.81, 8.69], "O71": [3.7, 0.37, 3.22], "O72": [0.91, 9.76, 11.18], "O73": [3.19, 7.84, 5.03], "O74": [5.96, 4.7, 0.99], "O75": [5.39, 10.35, 9.91], "O76": [4.39, 4.5, 6.05], "O77": [10.21, 10.81, 1.0], "O78": [7.63, 1.3, 9.68], "O79": [8.87, 3.71, 3.67], "O80": [2.84, 9.01, 8.9], "O81": [6.82, 2.05, 3.62], "O82": [2.78, 9.19, 2.49], "O83": [6.51, 5.19, 10.09], "O84": [8.66, 3.46, 10.85], "O85": [9.91, 4.9, 1.0], "O86": [6.94, 3.88, 5.46], "O87": [0.75, 8.63, 4.77], "O88": [1.23, 1.33, 10.74], "O89": [4.13, 6.35, 1.94], "Si90": [8.7, 1.27, 6.96], "Si91": [7.29, 1.24, 2.34], "Si92": [7.84, 2.89, 4.58], "Si93": [0.51, 8.15, 11.15], "Si94": [2.66, 1.13, 6.41], "Si95": [5.55, 4.38, 11.16], "Si96": [5.65, 4.84, 5.11], "Si97": [10.5, 10.73, 8.84], "Si98": [9.23, 7.66, 5.71], "Si99": [9.9, 10.86, 2.62], "Si100": [9.46, 4.92, 11.15], "Si101": [11.31, 9.56, 4.89], "Si102": [1.93, 7.63, 8.61], "Si103": [4.38, 3.44, 7.26], "Si104": [5.5, 5.56, 2.29], "Si105": [2.92, 10.8, 1.99], "Si106": [3.04, 4.97, 9.63], "Si107": [1.69, 7.47, 5.45], "Lu108": [3.52, 7.93, 1.06]}}, "gap_in_hse06_ev": 5.92, "gap_in_r2scan_ev": 4.71, "levels": [{"charges": "0/−1", "above_valence_edge_in_hse06_ev": 0.51, "below_conduction_edge_in_hse06_ev": 5.41, "above_valence_edge_in_r2scan_ev": 0.18, "notes_on_hse06": ["Here the spin changes on the atoms beside the Lu, and hardly on the Lu itself."]}], "vertical_levels": [{"from_charge": "0", "to_charge": "−1", "above_valence_edge_in_hse06_ev": 2.08, "below_conduction_edge_in_hse06_ev": 3.84}], "states_in_hse06": [{"charge": "0", "unpaired_electrons": 1, "carriers": "on or beside the defect", "lowest_of_the_charges_tried_at_fermi_levels": "below 0.51 eV", "formation_energy_in_r2scan_ev": 2.73, "bonds_of_the_added_Lu": "O at 2.06, O at 2.11, O at 2.13, O at 2.22, O at 2.56, O at 2.78 Å", "atoms_with_most_spin": [{"atom": "O89", "spin": 0.86, "from_the_added_atom_angstrom": 2.2, "bonds": "Si at 1.69, Lu at 2.22 Å"}], "other_minima": [{"uncorrected_energy_over_this_in_hse06_ev": -0.41, "unpaired_electrons": 1, "carriers": "some trapped elsewhere in the film"}], "unpaired_electrons_tried_in_either_method": [1], "starts": {"HSE06": 3, "r²SCAN": 10}, "largest_force_ev_per_angstrom": 0.024, "relaxed_positions_of_atoms_that_moved_over_0.15_angstrom": {"O59": [1.54, 7.39, 0.32], "O89": [4.08, 6.05, 1.94], "Si104": [5.61, 5.45, 2.34]}}, {"charge": "−1", "unpaired_electrons": 0, "lowest_of_the_charges_tried_at_fermi_levels": "above 0.51 eV", "formation_energy_in_r2scan_ev": 2.91, "correction_included_in_hse06_ev": 0.21, "bonds_of_the_added_Lu": "O at 2.01, O at 2.08, O at 2.15, O at 2.16, O at 2.72 Å", "unpaired_electrons_tried_in_either_method": [0], "starts": {"HSE06": 2, "r²SCAN": 7}, "largest_force_ev_per_angstrom": 0.021, "relaxed_positions_of_atoms_that_moved_over_0.15_angstrom": {"O39": [10.79, 8.27, 11.35], "O41": [5.57, 9.15, 1.86], "O59": [1.45, 7.33, 0.35], "O60": [3.64, 10.84, 0.52], "O89": [4.06, 6.18, 2.03], "Lu108": [3.35, 7.8, 1.06]}}]}